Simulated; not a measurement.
{"formula": "Ca2Ta2O7", "space_group": "C2/m", "property": "point defect", "of": {"defect": "La on Ca's site"}, "method": {"name": "r²SCAN supercell at one k-point, searched from several starting structures in PBEsol, relaxed in VASP, given its energies by single points in our DFT code, corrected for its size, and set against HSE06's band edges", "program": "VASP 6.6.1 for the supercells' structures, with our DFT code for their energies, our DFT code for the band edges and the permittivity, and pydefect 0.10.1 for the correction", "known_error": "Twenty donors' levels were 0.15 eV from measured ones on average, but the seven deeper than 0.1 eV were 0.4 off and the worst 1.4; formation energies were 0.5 eV off for Schottky and Frenkel pairs, nearly all in halides, and a like calculation of neutral oxygen vacancies was 0.8 eV off. All those tests but the oxygen vacancies' had VASP's energies for the supercells, and not our DFT code's. The cells weren't relaxed again in our DFT code, which would usually change the energies only slightly. A capture's relaxation and emission peak are more sensitive to that."}, "notes": ["Charges from +1 to −1 were calculated, in a supercell of 66 atoms whose images lie 9.7 Å apart. There, at one mean-value k-point, away from Γ, VASP relaxed eleven defect structures with PBEsol, and then, with r²SCAN, the best at each charge that the defect held. A relaxation stops, often at its first step in the second functional, once it is predicted to gain under 4 meV more in the first or 8 meV in the second, and that gain is counted. One that runs out of steps may have up to 50 meV left. The size correction (after Kumagai and Oba) uses a static permittivity of 6.7 to 14.2 by axis.", "Where La has a partly filled d or f shell, its levels are less sure, since r²SCAN misplaces such a shell.", "The remaining notes are on the crystal's structure and ground state.", "In a wide-gap oxide of Ti, V, Nb, Ta, Mo or W, the gap in r²SCAN is typically 0 to 15% below the measured edge of absorption, by our tests."], "caution": "Some of these results are doubtful; see the notes after them.", "values": {"host_band_gap_eV": 6.25, "stable_charges": [1, 0, -1], "transition_levels": [{"charges": "+1/0", "above_valence_band_eV": 5.06, "below_conduction_band_eV": 1.19, "kind": "electron localised at the defect"}, {"charges": "0/-1", "above_valence_band_eV": null, "below_conduction_band_eV": null}], "formation_energy_with_fermi_level_at_valence_band_top_eV": {"+1": -3.87, "0": 1.19, "-1": 7.03}, "formation_energy_with_fermi_level_in_mid_gap_eV": -0.75, "growth_for_these_energies": {"favours_the_defect": "most", "chemical_potentials_from_elements_at_0_K_eV": {"La": -2.95, "Ca": -2.35}, "in_equilibrium_with": ["the phases into which the crystal would decompose, in its place", "elemental Ta", "solid Ca₅Ta₄O₁₅ (structure by analogy)", "solid CaTa₂O₆ from the Materials Project", "solid LaTaO₄ from the Materials Project"]}, "unpaired_electrons": {"+1": 0, "0": 1, "-1": 0}, "capture_of_a_carrier": {"charge_before": 0, "captures": "hole", "zero_phonon_line_eV": 5.06, "relaxation_energy_eV": 1.07, "mean_phonon_energy_meV": 78, "huang_rhys_factor": 13.8, "classical_barrier_to_nonradiative_capture_eV": 3.7, "emission_peak_if_radiative_eV": 3.99, "emission_width_at_300_K_eV": 0.71}}, "structure": {"cell": {"a": 6.709, "b": 9.698, "c": 5.514, "beta": 100.68}, "sites": [["Ca", "4g", 0, 0.3122, 0], ["Ta", "4i", 0.255, 0, 0.3906], ["O", "2c", 0, 0, 0.5], ["O", "4i", 0.4345, 0, 0.707], ["O", "8j", 0.2265, 0.1588, 0.2055]], "relaxed_in": "r²SCAN", "starting_structure": "a calculated one from the Alexandria database"}, "ground_state": {"method": "r²SCAN", "program": "our DFT code", "energy_above_hull_meV_per_atom": 58, "magnetic_order": "none"}, "notes_on_the_results": {"notes": ["Aligned by the mean electrostatic potential, HSE06's valence-band top lies 0.72 eV below r²SCAN's, and its conduction-band bottom 0.41 eV above r²SCAN's, whose gap is 5.12 eV with the supercell's settings. These values leave out spin–orbit coupling, which narrows the ground state's gap by 0.05 eV. Unless it is said below, a deep level stays put while those edges move, so its depth changes by that edge's shift.", "The formation energies and levels are from single points in our DFT code with r²SCAN, at the same k-point, on the structures that VASP relaxed: the perfect cell's and the defect's at charges of +1, 0 and −1, and also as the trapped electron distorts it. The elements' energies are our DFT code's too, as the chemical potentials are. The structures, the spins, the orbitals that decide which states count and the relaxation that follows a capture are VASP's. So are r²SCAN's own gap and band edges above, and the energy by which the perfect crystal traps a carrier, which therefore compares only roughly with the energies here.", "At the level (+1/0) the electron is localised on a single Ta (one with 5 O neighbours). Its energy is taken from the orbital that it fills, in the distorted cell with that orbital empty, since r²SCAN would spread it out, and moves with the conduction-band bottom from r²SCAN to HSE06. The level (0/−1) isn't settled, since if the localised electron comes out too deep, it comes out too near the conduction band. The crossing (+1/−1) doesn't depend on that, and lies 5.45 eV above the valence-band top.", "At a charge of +1, it has 6 O at 2.30 to 2.44 Å, where Ca had 6 O at 2.27 to 2.42 Å. At a charge of −1, it has 6 O at 2.25 to 2.53 Å, where Ca had 6 O at 2.27 to 2.42 Å. At a charge of 0 the defect has the localised electron. 67% of its orbital is on one Ta, with 8% on another Ta nearby. The first Ta's 5 bonds to O, of 1.84 to 2.27 Å, change by between −0.01 and +0.08 Å.", "These energies put the crystal 49 meV per atom above its competing phases of other formulas, so it is taken as level with them, which narrows the chemical potentials' range or fixes them.", "At a charge of 0 the defect can capture a hole from the valence-band top, which frees 5.06 eV. The atoms then move, by 2.5 amu^½ Å in mass-weighted distance, and give 1.07 eV to phonons, so the emission peaks at 3.99 eV. Of that relaxation, 0.34 eV is the correction for the cell's size, mostly for the ions' polarisation beyond it. The motion and its forces are only those within the cell. By the forces that set off that motion, the phonons' mean energy is 78 meV, and so the Huang–Rhys factor is 14. That makes the band 0.68 eV wide at half its height in the cold, and 0.71 eV at 300 K. The two states' parabolas cross 3.7 eV up, which is the classical barrier to capture without light. Any error in HSE06's gap passes into these energies. Stiff modes rule the phonons' mean energy, so the Huang–Rhys factor is a lower bound. The hole is taken from its band's edge, though by this method it first traps itself in this crystal, by 0.75 eV, which would lower the zero-phonon line by as much. In our tests in GaN, this method's emission peaks were 0.15 to 0.9 eV too low.", "By this method an electron also traps itself in the perfect crystal, by 0.74 eV, so no more than the rest of its depth binds it to the defect.", "These numbers aren't settled, and are only for information. Counted from the valence-band top, the runs put the level (0/−1) at 5.84 eV.", "O₂ is taken as no richer than at 1000 K and 1 bar, and all else is at 0 K. With the Fermi level less than 3.87 eV above the valence-band top its energy is below zero, so it would form until it had pushed the Fermi level back.", "The charge 0 may not be stable, since its electron moves with a band edge that may lie far beyond HSE06's. Only the nearest neighbours are listed, so longer bonds may be left out. In such a compound of Ta, HSE06's gap may be too wide as well as too narrow, and the levels' depths err with it. The edges' error also passes into the formation energies of charged states, and of those with a shallow or localised carrier.", "The remaining notes are on the crystal's structure and ground state.", "The crystal lies 58 meV per atom above another structure of this formula, one built by analogy with a form of Ca₂Nb₂O₇, in space group P2_1.", "Another structure of this formula, a measured one (COD 1001177) in space group Fd-3m, lies 42 meV per atom below the crystal."]}, "run_times": {"this_property": ["Our DFT code, r²SCAN single point (11 atoms, 60 k-points): 6 s on 4 vCPUs (AMD EPYC).", "Our DFT code, HSE06 single point with band energies (11 atoms, 30 k-points, bands at 7 k-points): 57 s on 16 vCPUs (AMD EPYC).", "Our DFT code, r²SCAN single point with band energies (11 atoms, 135 k-points, bands at 4 k-points): 7 s on 4 vCPUs (AMD EPYC).", "Our DFT code, r²SCAN DFPT Γ-point phonons, permittivity and Born charges with their ground state (11 atoms, 60 k-points, further k-points of its own for the field's response): 20 s on 16 vCPUs (AMD EPYC).", "pydefect, finite-size charge corrections, 19 runs: 2 to 4 s each on 4 vCPUs, summing to 53 s.", "Our DFT code, r²SCAN single point, 5 runs (66 atoms, 1 k-point): from 39 s to 75 s (spin-polarised) on 4 vCPUs (Intel Xeon), summing to 4.2 min.", "Our DFT code, r²SCAN single point with band energies (11 atoms, 135 k-points, bands at 16 k-points): 24 s on 4 vCPUs (Intel Xeon).", "Its runs, timed or not, include those on the perfect crystal, and any on an element, but not those behind its hull of competing phases."]}}